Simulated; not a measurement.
{"formula": "Li5GaGe2O8", "space_group": "P2_1", "property": "band gap", "method": {"name": "HSE06, without phonons or spin–orbit coupling, but for the values that name the coupling", "program": "dft", "known_error": "In our tests on crystals other than halides to which it gave 4 to 6 eV, HSE06 missed 14 measured band gaps by 0.4 eV on average, nearly always too narrow, and 28 edges of absorption by as much, either way."}, "structure": {"cell": {"a": 5.07, "b": 10.696, "c": 6.365, "beta": 90.24}, "sites": [["Li", "2a", 0.0436, 0, 0.4805], ["Li", "2a", 0.0587, 0.2386, 0.2562], ["Li", "2a", 0.0675, 0.2437, 0.7472], ["Li", "2a", 0.4309, 0.9066, 0.2374], ["Li", "2a", 0.4332, 0.1605, 0.9988], ["Ga", "2a", 0.4323, 0.9119, 0.7427], ["Ge", "2a", 0.0555, 0.4937, 0.9973], ["Ge", "2a", 0.4207, 0.6665, 0.4839], ["O", "2a", 0.0455, 0.9131, 0.2227], ["O", "2a", 0.045, 0.1468, 0.0025], ["O", "2a", 0.0658, 0.9147, 0.7714], ["O", "2a", 0.0812, 0.6641, 0.5002], ["O", "2a", 0.411, 0.4842, 0.0248], ["O", "2a", 0.4545, 0.2402, 0.7338], ["O", "2a", 0.4637, 0.0077, 0.5003], ["O", "2a", 0.4581, 0.2477, 0.2845]], "relaxed_in": "r²SCAN", "starting_structure": "a calculated one from the Materials Project"}, "values": {"band_gap_eV": 5.04, "gap_type": "direct", "valence_top_at": "Γ", "conduction_bottom_at": "Γ", "least_direct_gap_eV": 5.04, "band_gap_with_spin_orbit_eV": 5.04}, "ground_state": {"method": "r²SCAN", "program": "dft", "energy_above_hull_meV_per_atom": 20, "band_gap_eV": 3.85, "magnetic_order": "none"}, "notes_on_the_results": {"notes": ["Spin–orbit coupling doesn't change the gap in r²SCAN on this structure, and so is taken not to change HSE06's."]}, "run_times": {"this_property": ["HSE06 single point with band energies (32 atoms, 18 k-points, bands at 6 k-points): 31 s on 16 vCPUs (Intel Xeon).", "r²SCAN+SOC single point with band energies (32 atoms, 36 k-points, with a search for the band edges over many further k-points): 62 s on 16 vCPUs (AMD EPYC).", "Together these used 25 vCPU-minutes.", "Of these, the runs added for a study of the band edges with spin–orbit coupling (methods run: r²SCAN+SOC) used 17 vCPU-minutes.", "A calculation may also rest on runs that weren't added for it."]}}